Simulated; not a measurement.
{"material": "amorphous Hf₅₉Al₄₁ oxide", "family": "amorphous high-κ oxides", "design": {"base": "Hf", "second": "Al", "second_percent": 41, "third": null, "third_percent": 0, "fourth": null, "fourth_percent": 0, "nitrogen": 0}, "nominal_atomic_percent": {"Al": 14.67, "Hf": 21.11, "O": 64.22}, "method": "One cell of this glass, which learned potentials quenched from the melt and DFT then relaxed. One cell's values scatter about the glass's. Springs kept the hot anions from pairing. So fast a quench leaves more disorder than a real glass has, and the composition may really crystallise or unmix. VASP then calculated the cells in r²SCAN+rVV10 at one k-point, without spin. A cell counts as relaxed if no force is over 0.15 eV/Å. A learned potential proposes how the ions follow a strain or a field, and directions in which it slides are pinned. That can leave one cell's modulus a fifth too high. The moduli are Voigt's averages, an upper bound. Neighbours are counted within 1.32 times the cation's usual distance to its three nearest anions, and their means are over the cations. The mean bond length averages each kind of bond's median. The formation energy is from the elements' crystals and molecules, whose runs had their own cutoff and k-meshes, with no correction. The electrons' responses are plain r²SCAN's. The spectrum is of independent electrons on a finer mesh, with the empty bands raised by HSE06's shift. Tauc's line is fitted where α is 30,000 to 200,000 per cm, and no gap is given where it ends well below the cells' lowest transitions. The index is at 633 nm, from ε∞ in a finite field, with that spectrum's dispersion.", "check_against_measurements": {"summary": "Against measurements on dense films and bulk glasses of oxides and oxynitrides, this method's mean error, and its root-mean-square error in a change, were: density 1% low and 5% (45 cases); Young's modulus 18% low and 21% (29 cases); index 1% high and 3% (34 cases); dielectric constant κ 3% low and 37% (76 cases); Tauc gap 13% low and 23% (31 cases, and 1 with no value). Over amorphous materials of all sorts, they were 1% high and 2% for 50 bond lengths, and 1% high and 13% for 53 coordination numbers. No formation energy or thermal conductivity was compared.", "properties": {"density": {"bar": "met", "least_change_taken_as_resolved": "12%"}, "Young's modulus": {"bar": "missed, with an error in a change of 21% (23% among films), against a bar of 11% and 64% for predicting no change", "least_change_taken_as_resolved": "26%"}, "refractive index": {"bar": "missed, with an error in a change of 4.1% among films, against a bar of 3.5% and 19% for predicting no change", "least_change_taken_as_resolved": "7%"}, "dielectric constant κ": {"bar": "missed, with an error in a change of 37% (45% among films), against a bar of 15% and 90% for predicting no change", "least_change_taken_as_resolved": "57%"}, "Tauc gap": {"bar": "missed, with an error in a change of 23%, against a bar of 9% and 39% for predicting no change", "least_change_taken_as_resolved": "26%"}, "mean bond length": {"bar": "missed, with an error in a change of 2.7% among films, against a bar of 2% and 22% for predicting no change", "least_change_taken_as_resolved": "4%"}, "mean coordination number": {"bar": "missed, with an error in a change of 13% (15% among films), against a bar of 10% and 69% for predicting no change", "least_change_taken_as_resolved": "17%"}}}, "atoms_in_the_cell": {"Al": 16, "Hf": 21, "O": 66}, "density_g_per_cm3": 7.462, "youngs_modulus_gpa": 148.421, "mean_coordination": 5.811, "mean_bond_length_angstrom": 2.008, "formation_energy_ev_per_atom": -3.518, "bulk_modulus_gpa": 142.906, "shear_modulus_gpa": 55.928, "failures": [], "structure_from_the_learned_potential": {"cubic_cell_side_angstrom": 10.547, "positions_angstrom": {"Al": [[6.725, 7.849, 8.327], [1.367, 3.062, 9.874], [3.664, 0.995, 5.391], [2.996, 6.845, 2.852], [7.829, 8.856, 4.906], [0.617, 5.412, 1.381], [0.835, 0.934, 3.054], [4.936, 8.874, 6.185], [5.986, 0.3, 4.173], [9.237, 3.006, 0.956], [1.1, 6.218, 5.435], [2.945, 4.201, 4.631], [3.873, 4.749, 10.185], [7.331, 3.364, 4.682], [2.997, 2.916, 1.972], [5.442, 4.749, 2.55]], "Hf": [[8.983, 7.672, 10.35], [8.783, 2.456, 7.715], [6.678, 4.755, 9.605], [8.632, 6.523, 3.079], [9.576, 0.672, 5.216], [5.189, 2.95, 6.998], [3.012, 10.371, 8.37], [10.461, 4.03, 3.842], [6.425, 2.195, 1.349], [10.274, 8.233, 7.237], [0.591, 8.68, 3.619], [3.893, 6.051, 7.481], [0.758, 5.448, 8.458], [6.575, 0.121, 9.007], [7.929, 5.719, 6.539], [3.901, 10.479, 1.952], [5.985, 7.307, 1.089], [0.151, 0.219, 9.693], [2.896, 7.85, 10.37], [8.29, 10.267, 1.898], [1.615, 2.701, 6.916]], "O": [[10.431, 3.592, 7.979], [10.364, 10.261, 2.321], [0.142, 7.301, 9.215], [7.897, 0.092, 4.093], [2.098, 6.458, 1.343], [7.695, 7.078, 5.095], [8.589, 4.661, 4.584], [3.531, 8.357, 8.563], [6.068, 9.223, 4.873], [8.923, 0.737, 8.716], [7.748, 3.287, 0.021], [3.954, 3.894, 3.171], [2.237, 1.264, 2.158], [9.107, 8.465, 3.652], [2.577, 5.987, 4.325], [10.027, 6.094, 6.737], [4.941, 6.293, 10.208], [1.951, 6.336, 7.027], [10.292, 2.064, 3.816], [0.425, 4.636, 10.337], [9.004, 9.473, 6.16], [4.661, 0.336, 9.316], [7.673, 8.233, 1.735], [1.658, 1.477, 8.91], [4.097, 0.138, 3.879], [2.183, 3.906, 8.398], [8.023, 4.357, 8.133], [0.059, 6.189, 3.836], [6.267, 6.241, 7.831], [9.381, 9.587, 0.143], [5.458, 1.595, 5.376], [0.782, 8.019, 5.505], [4.412, 8.693, 0.977], [7.57, 6.241, 10.487], [8.274, 2.227, 5.719], [0.882, 10.459, 4.545], [8.439, 1.779, 1.98], [4.631, 6.417, 2.435], [2.539, 2.329, 4.95], [3.815, 4.369, 6.22], [9.955, 6.868, 1.407], [6.482, 4.216, 5.963], [3.601, 10.008, 6.375], [6.107, 0.227, 2.403], [3.494, 1.744, 7.165], [1.145, 4.286, 5.481], [4.481, 7.243, 6.125], [2.705, 5.989, 9.394], [7.123, 0.567, 0.271], [2.443, 8.561, 2.874], [0.026, 2.093, 0.183], [10.525, 1.522, 6.701], [5.411, 4.109, 0.786], [6.656, 1.977, 8.053], [2.022, 9.705, 10.361], [6.156, 9.249, 7.462], [6.502, 3.27, 3.137], [1.449, 3.986, 2.534], [6.902, 5.816, 2.436], [4.432, 1.778, 1.394], [8.45, 7.607, 8.067], [4.844, 4.194, 8.685], [0.795, 9.713, 8.038], [9.556, 4.433, 2.015], [6.81, 8.611, 9.888], [2.795, 3.516, 0.319]]}}, "structure_relaxed_by_dft": {"cubic_cell_side_angstrom": 10.523, "positions_angstrom": {"Al": [[6.704, 7.818, 8.312], [1.348, 3.064, 9.835], [3.646, 0.987, 5.373], [3.006, 6.844, 2.862], [7.81, 8.853, 4.903], [0.619, 5.408, 1.408], [0.816, 0.921, 3.032], [4.921, 8.84, 6.158], [5.968, 0.309, 4.155], [9.222, 3.01, 0.957], [1.087, 6.213, 5.425], [2.928, 4.192, 4.613], [3.85, 4.726, 10.145], [7.306, 3.359, 4.686], [2.989, 2.899, 1.962], [5.429, 4.725, 2.549]], "Hf": [[8.959, 7.644, 10.328], [8.769, 2.448, 7.721], [6.661, 4.735, 9.566], [8.596, 6.509, 3.091], [9.557, 0.667, 5.214], [5.167, 2.944, 6.975], [3.013, 10.346, 8.348], [10.427, 4.01, 3.851], [6.406, 2.186, 1.335], [10.262, 8.22, 7.207], [0.58, 8.628, 3.55], [3.878, 6.053, 7.467], [0.751, 5.444, 8.446], [6.588, 0.114, 8.971], [7.907, 5.72, 6.53], [3.877, 10.444, 1.935], [5.976, 7.278, 1.094], [0.173, 0.21, 9.707], [2.921, 7.814, 10.352], [8.256, 10.238, 1.886], [1.621, 2.698, 6.907]], "O": [[10.433, 3.558, 8.039], [10.362, 10.215, 2.263], [0.134, 7.294, 9.188], [7.877, 0.113, 4.092], [2.099, 6.456, 1.358], [7.685, 7.073, 5.074], [8.565, 4.658, 4.583], [3.536, 8.321, 8.529], [6.053, 9.206, 4.857], [8.907, 0.723, 8.705], [7.745, 3.271, 0.001], [3.945, 3.877, 3.161], [2.225, 1.259, 2.152], [9.073, 8.476, 3.645], [2.558, 5.976, 4.316], [10.018, 6.069, 6.711], [4.896, 6.293, 10.187], [1.935, 6.355, 7.014], [10.251, 2.052, 3.793], [0.422, 4.644, 10.334], [8.967, 9.459, 6.176], [4.667, 0.334, 9.282], [7.66, 8.2, 1.732], [1.666, 1.473, 8.894], [4.09, 0.15, 3.864], [2.2, 3.914, 8.377], [8.028, 4.363, 8.104], [0.059, 6.184, 3.815], [6.224, 6.214, 7.829], [9.344, 9.556, 0.126], [5.45, 1.592, 5.37], [0.758, 8.011, 5.463], [4.43, 8.677, 0.971], [7.541, 6.217, 10.46], [8.26, 2.238, 5.721], [0.844, 10.413, 4.509], [8.424, 1.767, 1.959], [4.628, 6.397, 2.445], [2.524, 2.327, 4.937], [3.789, 4.356, 6.205], [9.943, 6.876, 1.424], [6.45, 4.218, 5.953], [3.591, 9.976, 6.357], [6.099, 0.224, 2.39], [3.48, 1.725, 7.147], [1.131, 4.284, 5.482], [4.482, 7.204, 6.079], [2.682, 5.979, 9.376], [7.099, 0.556, 0.265], [2.473, 8.566, 2.86], [0.035, 2.09, 0.193], [10.497, 1.536, 6.691], [5.404, 4.103, 0.774], [6.645, 1.992, 8.047], [2.047, 9.686, 10.353], [6.138, 9.214, 7.439], [6.488, 3.247, 3.135], [1.446, 3.983, 2.54], [6.889, 5.784, 2.427], [4.416, 1.776, 1.382], [8.419, 7.54, 8.018], [4.828, 4.18, 8.66], [0.801, 9.695, 8.028], [9.53, 4.434, 2.024], [6.825, 8.586, 9.86], [2.776, 3.511, 0.318]]}}, "run_times": ["melt and quench on the learned potential PET-MAD-S 1.6 (with VASP's single points, to correct its pressure), 4 runs (98 atoms): 2,858 to 3,148 s each on 4 vCPUs (Intel Xeon).", "r²SCAN+rVV10 relaxation in VASP, 6 runs (98 to 103 atoms): 214 to 661 s each on 16 vCPUs (AMD EPYC, Intel Xeon).", "r²SCAN response to a field in VASP, 4 runs (98 to 103 atoms): 679 to 1,653 s each on 16 vCPUs (AMD EPYC).", "r²SCAN+rVV10 force constants in VASP, 4 runs (98 to 103 atoms): 515 to 835 s each on 16 vCPUs (AMD EPYC, Intel Xeon).", "r²SCAN+rVV10 elastic constants in VASP, 6 runs (98 to 103 atoms): 695 to 1,142 s each on 16 vCPUs (AMD EPYC, Intel Xeon).", "HSE06 levels in VASP, 4 runs (98 to 103 atoms): 125 to 181 s each on 16 vCPUs (AMD EPYC, Intel Xeon).", "r²SCAN optical spectrum in VASP, 4 runs (98 to 103 atoms): 430 to 606 s each on 16 vCPUs (AMD EPYC).", "melt and quench on the learned potential PET-MAD-S 1.6, 2 runs (103 atoms): 4,311 to 4,903 s each on 4 vCPUs (Intel Xeon)."]}